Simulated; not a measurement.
{"film": "amorphous As₂Se₃", "guest": "Co", "charge": "+1", "method": "Plane-wave PAW DFT in our DFT code, at Γ, in fixed periodic cells with one added atom of the guest. Many starts were proposed by a learned potential, and r²SCAN found every structure here, with a cutoff of 330 eV, coarse grids and a held total spin. Energies are single points at those structures, with a free spin and the program's search for lower electronic states, in r²SCAN, r²SCAN+rVV10 and PBEsol at 570 eV, and in HSE06 and DD-PBE0 at 510 eV. (The cutoffs are smooth, and the program's warnings quote their upper ends, 10% higher.) Another method may prefer another site, spin or path than r²SCAN's. DD-PBE0 is PBE0 with 1/ε∞ of exact exchange, here 0.13. A full shell with a wide gap was tested for a magnetic state only in r²SCAN. There is no spin–orbit coupling, and no thermal or zero-point term. A cell's highest filled and lowest empty Kohn–Sham levels are given where they lie at the guest, shifted for its images, which can put them outside the gap.", "cells": "The film is modelled by 6 periodic cells, with no surface, which were chosen from 10 for a low energy and a wide gap. First a learned NEP potential quenched them from the melt at a median rate of about 0.5 K/ps under 0.3 GPa, and the learned PET-MAD-S 1.6 annealed those. r²SCAN, in an earlier build of our DFT code, then aged each by keeping whichever of over 100 local disturbances lowered it, and r²SCAN+rVV10 relaxed it to zero stress. This record uses 2 of them.", "check_against_measurements": "r²SCAN's barriers of Ag⁺ and Au⁺ are 33% and 23% under tracers' 0.89 and 1.15 eV in bulk glass (Süptitz and Willert, phys. stat. sol. (a), 1975). In the method's main check, which it missed, singly charged ions' barriers in SiO₂ and As₂Se₃ were about a quarter too low.", "known_errors": "Cells' barriers scatter by a median 21% of their mean. A missed chain leaves a barrier too high, and a missed site too low. Searched twice as hard from another seed, 11 barriers under 2.8 eV moved by a mean of 7% (37% at worst). Higher ones are usually too high: 11 moved by a mean of 12% (39% at worst), mostly downwards. The RPA, at r²SCAN's structures, differed from 113 full shells' barriers by a mean of 4%, and VASP's r²SCAN from 14 barriers by 1%. In cells four times as large, 9 barriers at charge +1 moved by a mean of 1.4%, and 3 other saddles weren't found again. Real films have rarer and deeper traps, and other defects, than a few small cells do.", "film_alone": {"atoms_in_a_cell": {"As": 42, "Se": 63}, "density_g_per_cm3": 4.47, "r²SCAN_permittivity_at_Γ_as_a_median_of_three_cells": {"static": 10.57, "optical": 7.47}, "gap_at_Γ_eV": {"r²SCAN": 1.52, "r²SCAN+rVV10": 1.5, "PBEsol": 1.23, "HSE06": 2.0, "DD-PBE0": 2.0}, "flaws_summed_over_these_cells": {"As with 4 bonds": 1, "Se with 3 bonds": 2, "Se with 1 bonds": 1}}, "definitions": "A cell's barrier is the highest top on the lowest chain of hops found that takes the guest from its lowest site to a site at least 10 Å away, and counts from the lowest site. The search, in r²SCAN, pulled the guest from the low sites in many directions, ran elastic bands between some of them, converged the saddles that mattered, and relaxed to both sides of each. The other methods were run only at the first site and r²SCAN's one or two highest tops, so they can miss their own highest. It's that atom's own barrier, with no field and no other defect. The charge is the whole cell's, and the barrier has no correction for its images. The film's strain energy is that of its atoms as they stand, with the guest taken away, over the untouched film. Its lasting change compares the last site with the first, each emptied and relaxed. Two of the film's atoms count as bonded up to 0.33 Å over their covalent radii's sum, unless both are Si, Ge, B or P and they share two or more N, O or C neighbours. A bond is listed as broken or made only if their distance also changes by over 0.5 Å, and a metal's contacts with metals, Si or Ge aren't listed.", "this_charge's_mean_energy_over_the_stablest_at_mid-gap_eV": {"r²SCAN": 0.39, "HSE06": 0.42}, "mean_barrier_eV": {"r²SCAN": 1.21, "r²SCAN+rVV10": 1.2, "PBEsol": 1.05, "HSE06": 1.31, "DD-PBE0": 1.21}, "methods_spread_percent_of_r²SCAN's": 21, "methods_agree_on_the_cells'_order": true, "rates": {"about": "log₁₀ of the rate a second of such a move, from each method's mean barrier, with an assumed prefactor of 10¹³ a second, no field, and the film and the charge unchanged. An error of 0.2 eV is 1.5 powers of ten at 400 °C.", "100 °C": {"r²SCAN": -3.3, "r²SCAN+rVV10": -3.2, "PBEsol": -1.2, "HSE06": -4.7, "DD-PBE0": -3.3, "r²SCAN's_slowest_and_fastest_cells": [-9.0, 2.2]}, "400 °C": {"r²SCAN": 3.9, "r²SCAN+rVV10": 4.0, "PBEsol": 5.1, "HSE06": 3.2, "DD-PBE0": 3.9, "r²SCAN's_slowest_and_fastest_cells": [0.8, 7.0]}}, "by_cell": {"cell 1": {"search": "207 pulls and 10 bands met 126 sites and 24 converged saddles, in 9,841 force calls, of which the last 3,883 gained little or nothing.", "barrier_eV": {"r²SCAN": 0.8, "r²SCAN+rVV10": 0.8, "PBEsol": 0.98, "HSE06": 0.92, "DD-PBE0": 0.89}, "r²SCAN": {"lowest_site": {"film's_bonds_changed": "none", "neighbours_Å": "Se 2.38, Se 2.43, Se 2.43, Se 2.50", "guest's_Bader_charge_e": 0.59, "cell's_moment_μB": 2.0, "guest's_Hirshfeld_moment_μB": 1.9, "highest_filled_level": {"over_the_film's_valence_edge_eV": 0.34, "share_on_the_guest": 0.61}, "film's_strain_energy_eV": 0.5, "atoms_within_3.6_Å_of_the_guest_xyz": "Se -1.74 -0.67 -1.48; Se 0.02 0.00 2.43; Se 2.23 -0.73 -0.63; Se -0.17 2.45 -0.44; As 1.44 2.59 1.38; As 2.12 0.32 -2.80"}, "highest_top": {"distance_from_the_lowest_site_Å": 8.8, "film's_bonds_changed_since_then": {"broken": {"As–Se": 2}, "made": {"As–Se": 1}}, "neighbours_Å": "Se 2.35, As 2.41, Se 2.46, Se 2.65, Se 2.88", "guest's_Bader_charge_e": 0.65, "cell's_moment_μB": 2.0, "guest's_Hirshfeld_moment_μB": 1.97, "film's_strain_energy_eV": 1.04, "atoms_within_3.6_Å_of_the_guest_xyz": "Se 1.83 0.80 -1.24; As -0.25 -1.26 -2.04; Se -1.59 -0.75 1.72; Se 0.46 2.55 -0.54; Se 1.52 0.61 2.36; Se -2.70 1.05 -1.10; Se -0.16 -3.42 -0.79"}, "hops": [{"top_eV": 0.31, "neighbours_at_the_top_Å": "Se 2.39, Se 2.41, Se 2.47, Se 2.54", "next_site_eV": 0.21, "neighbours_there_Å": "Se 2.41, Se 2.43, Se 2.43, Se 2.46, As 3.02", "guest_moves_Å": 3.2, "film's_largest_move_Å": 1.6, "lesser_sites_passed": 3}, {"top_eV": 0.73, "neighbours_at_the_top_Å": "Se 2.36, Se 2.42, Se 2.45, Se 2.50", "next_site_eV": 0.37, "neighbours_there_Å": "Se 2.38, Se 2.41, Se 2.42, Se 2.45", "guest_moves_Å": 1.9, "film's_largest_move_Å": 0.8}, {"top_eV": 0.65, "neighbours_at_the_top_Å": "Se 2.35, Se 2.36, Se 2.36", "next_site_eV": 0.12, "neighbours_there_Å": "Se 2.38, Se 2.38, Se 2.39, Se 2.41", "guest_moves_Å": 1.3, "film's_largest_move_Å": 1.6}, {"top_eV": 0.8, "neighbours_at_the_top_Å": "Se 2.34, Se 2.40, Se 2.53", "next_site_eV": 0.27, "neighbours_there_Å": "Se 2.40, Se 2.42, Se 2.45, Se 2.51", "guest_moves_Å": 3.6, "film's_largest_move_Å": 1.7, "lesser_sites_passed": 2}, {"top_eV": 0.8, "neighbours_at_the_top_Å": "Se 2.35, As 2.41, Se 2.46, Se 2.65, Se 2.88", "next_site_eV": 0.25, "neighbours_there_Å": "As 2.29, Se 2.48, Se 2.49, Se 2.50, Se 2.60", "guest_moves_Å": 2.7, "film's_largest_move_Å": 0.8, "lesser_sites_passed": 2}, {"top_eV": 0.63, "top_is": "the highest point of a pull or a band, as no saddle converged", "neighbours_at_the_top_Å": "As 2.45, Se 2.46, Se 2.48, As 2.52, Se 2.64", "next_site_eV": 0.59, "neighbours_there_Å": "Se 2.40, As 2.42, Se 2.51, As 2.52, As 2.69, Se 2.82", "guest_moves_Å": 1.3, "film's_largest_move_Å": 0.7}], "film's_bonds_changed_at_the_end": "none", "lasting_change_in_the_film_eV": 0.0}}, "cell 2": {"search": "5 paths that a learned potential proposed, 524 pulls (211 of them drawing together atoms of the film that had lost a bond) and 33 bands met 393 sites and 70 converged saddles, in 32,296 force calls, of which the last 8,775 gained little or nothing.", "barrier_eV": {"r²SCAN": 1.63, "r²SCAN+rVV10": 1.61, "PBEsol": 1.12, "HSE06": 1.71, "DD-PBE0": 1.53}, "r²SCAN": {"lowest_site": {"film's_bonds_changed": {"broken": {"As–Se": 2}, "made": {"As–Se": 1}}, "neighbours_Å": "As 2.33, Se 2.34, Se 2.34, Se 2.40, Se 2.46, Se 2.53", "guest's_Bader_charge_e": 0.49, "cell's_moment_μB": 0, "lowest_empty_level": {"over_the_film's_valence_edge_eV": 1.01, "share_on_the_guest": 0.24}, "film's_strain_energy_eV": 2.03, "atoms_within_3.6_Å_of_the_guest_xyz": "As 2.29 -0.42 0.09; Se -0.53 -1.80 -1.39; Se -0.61 -0.94 2.06; Se 0.43 1.19 -2.03; Se 1.51 1.67 0.99; Se -2.27 1.07 0.32; As -1.49 1.30 2.66; As 2.07 2.71 -1.14"}, "highest_top": {"distance_from_the_lowest_site_Å": 9.4, "film's_bonds_changed_since_then": {"broken": {"As–Se": 1}, "made": {"As–Se": 2}}, "neighbours_Å": "As 2.31, Se 2.37, Se 2.38, Se 2.38, Se 2.47, Se 2.55", "guest's_Bader_charge_e": 0.49, "cell's_moment_μB": 0, "film's_strain_energy_eV": 3.44, "atoms_within_3.6_Å_of_the_guest_xyz": "As -0.69 -1.61 1.51; Se 2.36 0.27 0.08; Se 0.20 -1.44 -1.89; Se -2.35 0.11 -0.34; Se -0.69 0.83 2.22; Se 0.30 2.17 -1.31; As -2.28 -1.19 -2.36"}, "hops": [{"top_eV": 1.45, "neighbours_at_the_top_Å": "As 2.27, Se 2.28, Se 2.31, As 2.46", "next_site_eV": 1.1, "neighbours_there_Å": "Se 2.30, As 2.31, As 2.33, Se 2.35, Se 2.43", "guest_moves_Å": 3.6, "film's_largest_move_Å": 2.0, "lesser_sites_passed": 5}, {"top_eV": 1.46, "neighbours_at_the_top_Å": "Se 2.31, Se 2.32, Se 2.35, As 2.42, As 2.46", "next_site_eV": 0.92, "neighbours_there_Å": "As 2.33, As 2.36, Se 2.37, Se 2.40, Se 2.46, Se 2.50", "guest_moves_Å": 1.8, "film's_largest_move_Å": 1.2, "lesser_sites_passed": 2}, {"top_eV": 1.57, "neighbours_at_the_top_Å": "Se 2.26, Se 2.28, As 2.29, Se 2.32, As 2.71", "next_site_eV": 0.72, "neighbours_there_Å": "As 2.30, Se 2.30, Se 2.35, Se 2.35, Se 2.39", "guest_moves_Å": 1.4, "film's_largest_move_Å": 1.3, "lesser_sites_passed": 2}, {"top_eV": 1.51, "top_is": "the highest point of a pull or a band, as no saddle converged", "neighbours_at_the_top_Å": "Se 2.25, As 2.26, Se 2.27, Se 2.32, As 2.85", "next_site_eV": 0.85, "neighbours_there_Å": "Se 2.26, As 2.27, Se 2.29, Se 2.32, As 2.35", "guest_moves_Å": 1.0, "film's_largest_move_Å": 1.1}, {"top_eV": 1.58, "neighbours_at_the_top_Å": "As 2.38, Se 2.38, Se 2.44, Se 2.44, Se 2.48, Se 2.48, As 2.57", "next_site_eV": 0.68, "neighbours_there_Å": "Se 2.30, As 2.33, Se 2.43, Se 2.43, Se 2.47, Se 2.50, As 2.79", "guest_moves_Å": 3.9, "film's_largest_move_Å": 1.5, "lesser_sites_passed": 8}, {"top_eV": 1.63, "neighbours_at_the_top_Å": "As 2.31, Se 2.37, Se 2.38, Se 2.38, Se 2.47, Se 2.55", "next_site_eV": 1.03, "neighbours_there_Å": "Se 2.31, As 2.32, Se 2.43, Se 2.44, Se 2.45, Se 2.52", "guest_moves_Å": 3.9, "film's_largest_move_Å": 1.6, "lesser_sites_passed": 6}], "film's_bonds_changed_at_the_end": {"broken": {"As–Se": 1}, "made": {"As–Se": 2}}, "lasting_change_in_the_film_eV": 0.6}}}, "doubts": ["Some of these results are doubtful; see the notes after them."], "notes_on_the_results": {"doubts": ["At the lowest site in cell 1, the guest binds to or undoes a flaw of the cell's own (As with 4 bonds), which may hold some of the charge, and may be rarer in a real film.", "At the highest top in cell 2, the state in HSE06 has opposite spins on different atoms, but the structure was found without spin.", "At the lowest site in cell 2, the guest binds to or undoes a flaw of the cell's own (Se with 1 bonds, Se with 3 bonds), which may hold some of the charge, and may be rarer in a real film.", "In cell 2 the guest leaves the film damaged, so a lower way probably exists, which may be a collective one.", "In the single step over the highest top in cell 2, one of the film's atoms moves 1.4 Å, and the guest only 0.4 Å. That may be what frees the guest, or a lower chain may avoid it."]}, "run_times": ["further relaxations at one charge, in r²SCAN at the searches' cutoff, in our DFT code, 2 runs (106 atoms): 216 to 246 s each on one H100.", "a stretch of the search for hops, in r²SCAN at the searches' cutoff, in our DFT code, 4 runs (106 atoms): 472 to 3,495 s each on one H100.", "single points in r²SCAN, with the search for lower states, in our DFT code, 7 runs (105 to 106 atoms): 399 to 6,324 s each on 8 vCPUs (AMD EPYC 9755).", "single points in r²SCAN, then r²SCAN+rVV10, then PBEsol, with the search for lower states, in our DFT code, 6 runs (106 atoms): 961 to 1,708 s each on 8 vCPUs (AMD EPYC 9755).", "single points in HSE06, then DD-PBE0, with the search for lower states, in our DFT code, 6 runs (106 atoms): 69 to 120 s each on one H100.", "relaxations of the film with the guest taken out, in r²SCAN at the searches' cutoff, in our DFT code, 2 runs (105 atoms): 322 to 424 s each on 4 vCPUs (AMD EPYC 9755).", "searches for saddles and their ends with a learned potential, and not DFT, 2 runs (106 atoms): 486 to 642 s each on one shared H100.", "saddles from proposed paths, in r²SCAN at the searches' cutoff, in our DFT code (106 atoms): 292 s on one H100.", "bands that could complete a lower chain, in r²SCAN at the searches' cutoff, in our DFT code (106 atoms): 122 s on one H100."]}